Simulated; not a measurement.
{"formula": "Rb2PbP2O7", "space_group": "C2/c", "property": "orbital make-up of the electronic states", "method": {"name": "r²SCAN, with Löwdin's projections of the states", "program": "our DFT code", "known_error": "In our tests on 61 crystals, our DFT code and VASP agreed within 0.05 eV on a centre and 1 point on a share nine times in ten, but another choice of orbitals often changes a share by 10 to 60% of itself, and typically moves a centre by 0.1 eV, or by 0.3 for an early metal's d and 0.7 for a metal's p."}, "notes": ["Our DFT code projects the states on free atoms' orbitals, made orthogonal by Löwdin's method, and our own script averages over energy, so counts and shares are approximate.", "A shell's centre is the mean energy of the middle 80% of its filled states, over all its element's atoms, and its marks are the means around their 10% and 90% points. Its count includes its share of the bonds, so a formally empty shell has one too.", "What a shell has below the lowest energy that is counted, as in the 2s bands of N, O and F, is left out, so its count can be short.", "Energies are from the valence-band top, and states are counted down to −12 eV, or −17 for Rb 4p and Pb 6s. A shell may have gaps between its marks, so its centre is a mean and needn't be a level. Weight in a distant band can pull a mark far out, and the centre too.", "The shares of the highest filled and the lowest empty state are means over any states that are degenerate with them. Those within 0.3 eV can differ, since a flatter band nearby can outweigh that state.", "The rest of the states lies in shells that aren't named, such as most elements' outer s, or in no orbital, as between the atoms. At the lowest empty state it is so large that the named shells are a poor description. Most metals' empty p shells aren't projected on, so their neighbours' counts and shares take in part of that weight.", "These states are calculated without spin–orbit coupling, which would split Pb 6p and Rb 4p.", "The remaining notes are on the crystal's structure and ground state.", "The gap in r²SCAN is typically 20 to 30% too narrow, by our tests.", "With spin–orbit coupling a gap in r²SCAN is usually too narrow, so it needn't be nearer the real one than the gap without."], "caution": "The crystal's structure or ground state is in some doubt; see the notes after the results.", "values": {"filled_shells": {"Rb 4p": {"electrons_per_atom": 6.0, "centre_eV": -9.08, "lower_mark_eV": -9.3, "upper_mark_eV": -8.8}, "Pb 6s": {"electrons_per_atom": 1.9, "centre_eV": -4.86, "lower_mark_eV": -7.8, "upper_mark_eV": -0.4}, "Pb 6p": {"electrons_per_atom": 0.8, "centre_eV": -4.17, "lower_mark_eV": -7.2, "upper_mark_eV": -1.6}, "P 3p": {"electrons_per_atom": 1.1, "centre_eV": -5.1, "lower_mark_eV": -8.9, "upper_mark_eV": -2.5}, "O 2p": {"electrons_per_atom": 5.1, "centre_eV": -2.77, "lower_mark_eV": -6.5, "upper_mark_eV": -0.7}}, "shares_within_0.3_eV_of_the_valence_band_top_percent": {"O 2p": 79, "Pb 6s": 16, "P 3p": 1, "the rest": 4}, "shares_within_0.3_eV_of_the_conduction_band_bottom_percent": {"Pb 6p": 60, "O 2p": 6, "P 3p": 2, "Pb 6s": 1, "the rest": 32}, "shares_of_the_highest_filled_state_percent": {"O 2p": 79, "Pb 6s": 17, "the rest": 3}, "shares_of_the_lowest_empty_state_percent": {"Pb 6p": 55, "O 2p": 4, "the rest": 40}}, "structure": {"cell": {"a": 10.297, "b": 5.925, "c": 13.538, "beta": 107.43}, "sites": [["Rb", "8f", 0.1491, 0.2154, 0.6653], ["Pb", "4c", 0.25, 0.25, 0], ["P", "8f", 0.0239, 0.2762, 0.3633], ["O", "4e", 0, 0.1554, 0.25], ["O", "8f", 0.0987, 0.5029, 0.8615], ["O", "8f", 0.1054, 0.1013, 0.438], ["O", "8f", 0.1199, 0.3108, 0.1293]], "relaxed_in": "r²SCAN", "starting_structure": "a calculated one from the Open Quantum Materials Database"}, "ground_state": {"method": "r²SCAN", "program": "our DFT code", "energy_above_hull_meV_per_atom": 8, "magnetic_order": "none"}, "notes_on_the_results": {"notes": ["The highest energy at which Rb 4p holds most of the states is −8.83 eV, and the next band begins 0.45 eV above that.", "The remaining notes are on the crystal's structure and ground state.", "The crystal lies 8 meV per atom above another structure of this formula, one built by analogy with a form of Na₂PbP₂O₇, in space group P-1."]}, "run_times": {"this_property": ["Our DFT code, r²SCAN single point with density of states (24 atoms, 5×5×5 k-mesh, 11×11×11 k-mesh for the density of states): 59 s on 16 vCPUs (AMD EPYC)."]}}